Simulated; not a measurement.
{"formula": "AgBiMo2O8", "space_group": "I-4", "property": "dielectric response", "method": {"name": "r²SCAN perturbation theory, at 0 K", "program": "dft", "known_error": "In our tests of r²SCAN on salts of Pb or Bi, without spin–orbit coupling, the static permittivity was typically 17% from the measured one and up to 68% (12 crystals), and no electronic permittivity under 10 was compared with a measurement."}, "notes": ["The indices and the reflectance, at normal incidence, hold well below the gap and above the vibrations, and the polarisability is by Clausius and Mossotti's relation. A single permittivity is a mean over directions, and the single index and the reflectance follow from the mean electronic permittivity. The principal indices are listed lowest first, and the birefringence is their spread.", "Tensors have x along a and y in the plane of a and b, and a Born tensor is that of the atom at its site's listed position, with a row for each direction of the field. An element's sites are numbered in the structure's order.", "The listed frequencies are harmonic, at Γ and transverse, with each degenerate set given once. Stability away from Γ wasn't calculated.", "The static permittivity is for a cell that keeps its shape, so it leaves out any part from a piezoelectric strain.", "The remaining notes are on the crystal's structure and ground state.", "r²SCAN puts Cu's and Ag's filled d levels too high, so such a compound's gap is typically 0.8 to 1.5 eV too narrow, and can close.", "With spin–orbit coupling a gap in r²SCAN is usually too narrow, so it needn't be nearer the real one than the gap without."], "structure": {"cell": {"a": 5.286, "c": 11.486}, "sites": [["Ag", "2a", 0, 0, 0], ["Bi", "2c", 0, 0.5, 0.25], ["Mo", "2b", 0, 0, 0.5], ["Mo", "2d", 0, 0.5, 0.75], ["O", "8g", 0.1443, 0.238, 0.4126], ["O", "8g", 0.1559, 0.7398, 0.8319]], "relaxed_in": "r²SCAN", "starting_structure": "a calculated one from the Open Quantum Materials Database"}, "values": {"static_permittivity": 67.1, "electronic_permittivity": 5.51, "ionic_permittivity": 61.6, "refractive_index": 2.35, "principal_refractive_indices": [2.275, 2.383, 2.383], "birefringence": 0.108, "reflectance_below_the_gap": 0.162, "electronic_polarisability_Å3_per_formula_unit": 23.0, "static_permittivity_tensor": [[57.0, 0, 0], [0, 57.0, 0], [0, 0, 87.3]], "electronic_permittivity_tensor": [[5.68, 0, 0], [0, 5.68, 0], [0, 0, 5.17]], "born_charges_e": [{"site": "Ag", "mean": 1.38, "tensor": [[1.39, 0.05, 0], [-0.05, 1.39, 0], [0, 0, 1.36]]}, {"site": "Bi", "mean": 6.0, "tensor": [[6.12, 0.28, 0], [-0.28, 6.12, 0], [0, 0, 5.78]]}, {"site": "Mo1", "mean": 5.19, "tensor": [[4.78, -0.64, 0], [0.64, 4.78, 0], [0, 0, 6.02]]}, {"site": "Mo2", "mean": 5.31, "tensor": [[5.98, 0.2, 0], [-0.2, 5.98, 0], [0, 0, 3.95]]}, {"site": "O1", "mean": -2.23, "tensor": [[-1.39, -0.45, 0.47], [-0.68, -2.61, 1.63], [0.62, 1.71, -2.71]]}, {"site": "O2", "mean": -2.24, "tensor": [[-2.41, -1.77, -0.66], [-1.59, -2.74, -0.66], [-0.38, -0.43, -1.57]]}], "infrared_active_frequencies_cm-1": [44, 56, 84, 92, 120, 129, 138, 230, 231, 293, 310, 371, 382, 399, 726, 734, 761, 784], "permittivity_that_each_adds": [25.9, 24.5, 0.02, 6.47, 0.05, 0.57, 0.16, 0.63, 0.59, 0.45, 0.01, 0.07, 0.04, 0.07, 0.87, 0.57, 0.53, 0.01], "other_optical_frequencies_cm-1": [195, 244, 315, 413, 864, 870], "highest_polar_longitudinal_frequency_cm-1": 878}, "measured": ["Measured on AgBi(MoO4)2 (alloy, I41/a): static permittivity 30 (microwave dielectric measurement)."], "ground_state": {"method": "r²SCAN", "program": "dft", "energy_above_hull_meV_per_atom": 0, "magnetic_order": "none"}, "notes_on_the_results": {"notes": ["Of the 61.6 that the ions add to the mean permittivity, 25.9 comes from the vibration at 44 cm⁻¹ (kinetic energy 50% Bi, 27% Mo and 23% O), 24.5 from that at 56 cm⁻¹ (54% Bi, 19% O, 15% Ag and 12% Mo) and 6.47 from that at 92 cm⁻¹ (62% Ag, 18% Mo and 17% O). The polar vibrations' mean frequency, weighted by what each adds and taken over inverse squares, is 53 cm⁻¹.", "The lowest optical vibration's kinetic energy is 50% Bi, 27% Mo and 23% O, and the highest one's 100% O."]}, "run_times": {"this_property": ["r²SCAN DFPT Γ-point phonons, permittivity and Born charges with their ground state (12 atoms, 5×5×5 k-mesh, further k-points of its own for the field's response): 34 s on 16 vCPUs (AMD EPYC).", "r²SCAN DFPT Γ-point phonons with their ground state (12 atoms, 432 k-points): 66 s on 16 vCPUs (AMD EPYC).", "Together these used 27 vCPU-minutes."]}}